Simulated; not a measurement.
{"formula": "KPtIO6", "space_group": "P312", "property": "refractive index and optical absorption", "method": {"name": "r²SCAN by independent particles, moved to HSE06's gap, without excitons, local fields, phonons or spin–orbit coupling", "program": "our DFT code", "known_error": "In our tests on 54 crystals with direct gaps over 1.2 eV, it missed the refractive index measured below the gap by 3% on average, while Abbe numbers were about a quarter too high, and absorption near the edge was often only half the measured."}, "notes": ["If p, d or f levels of Pt and I form a band edge, spin–orbit coupling mixes them, which can brighten a weak or forbidden transition, though not one that parity forbids.", "If this gap lies between the filled and the empty d levels of Pt, excitations within that shell can absorb light far below it.", "The onsets share the error of HSE06's gap. We have no test on such crystals, and in our tests on nine compounds of Pd, Pt or Ir without moments, none an oxide, fluoride or chloride, HSE06 missed the measured gap by 0.3 eV on average, either way.", "Coordinates of k are in the reciprocal axes of the conventional cell.", "The remaining notes are on the crystal's structure and ground state.", "In our tests on compounds of Rh, Ir, Pd, Pt or Au with oxygen or a halogen, the gap in r²SCAN was typically 30 to 50% narrower than HSE06's, which may itself be too wide.", "With spin–orbit coupling a gap in r²SCAN is usually too narrow, so it needn't be nearer the real one than the gap without."], "caution": "Some of these results are doubtful; see the notes after them.", "structure": {"cell": {"a": 5.184, "c": 6.02}, "sites": [["K", "1a", 0, 0, 0], ["Pt", "1d", "1/3", "2/3", 0.5], ["I", "1f", "2/3", "1/3", 0.5], ["O", "6l", 0.3753, 0.0146, 0.6772]], "relaxed_in": "r²SCAN", "starting_structure": "a calculated one, made by putting other elements into a structure from the Materials Project or the Crystallography Open Database and relaxing it with the learned potential PET-OMat"}, "values": {"refractive_index_at_long_wavelengths": 1.97, "electronic_permittivity": 3.88, "refractive_index_at_589_nm": 2.03, "refractive_index_at_589_nm_by_polarisation": {"across c": 2.11, "along c": 1.85}, "birefringence_at_long_wavelengths": 0.228, "birefringence_at_589_nm": 0.266, "abbe_number": 22, "onset_of_direct_absorption_at_1_per_μm_eV": 3.96, "onset_above_band_gap_eV": 0.04, "onset_of_direct_absorption_at_10_per_μm_eV": 4.34, "direct_absorption_at_589_nm_per_μm": 0, "efficiency_of_an_ideal_solar_cell_0.5_μm_thick_by_direct_absorption_percent": 0.0}, "ground_state": {"method": "r²SCAN", "program": "our DFT code", "energy_above_hull_meV_per_atom": 0, "magnetic_order": "none"}, "repeats": [{"of": "an absorption spectrum", "report": ["Optical spectrum by independent particles, in VASP with r²SCAN, on the structure that r²SCAN relaxed in our DFT code, without excitons, local fields, phonons or spin–orbit coupling. It takes from our DFT code what the highest bands add to ε₁. VASP's own direct gap at our DFT code's k-point is 2.64 eV, against 2.64 in our DFT code. VASP's spectrum is moved to the first run's gaps in HSE06, which weren't repeated here.", "It gives: Kane energy of the transition across the least direct gap, 0.02 eV; photon energy at which absorption reaches 1 per μm, 3.96 eV; height of the onset of absorption above the band gap, 0.05 eV; absorption coefficient at 589 nm, 0.00 per μm; spread of the onset of absorption between polarisations, 0.05 eV; refractive index at 589 nm, 2.03; birefringence at 589 nm, 0.264; electronic permittivity by independent particles, 3.89; Abbe number, 21.6; long-wave birefringence by independent particles, 0.226; limiting solar efficiency of a film 500 nm thick, 0.0%."]}], "notes_on_the_results": {"notes": ["Every transition is moved up by 1.29 eV, which makes the least direct gap 3.93 eV, as in HSE06. That is also its band gap, to within 0.02 eV.", "The transition across r²SCAN's least direct gap, at a point near k = (0.66, −0.32, 0.02), is weak: its Kane energy 2|p|²/m is 0.02 eV, as a mean over polarisations (0.00 across c and 0.05 along c). The first transition at that point whose mean Kane energy is 1 eV or more lies 1.73 eV higher.", "The polarisations' onsets lie close together: their spread, from where one reaches 1 per μm to where all do, is 0.06 eV.", "Up to 11 eV, the mean ε₂, smoothed by 0.1 eV, has 5 peaks, of which the lowest in energy and the most prominent are 3.6 at 4.9 eV, 5.1 at 6.5 eV, 4.2 at 7.4 eV and 4.1 at 7.8 eV.", "Spin–orbit coupling, which is left out, narrows the least direct gap by 0.24 eV, and may move the onsets by as much."]}, "run_times": {"this_property": ["Our DFT code, HSE06 single point with band energies (9 atoms, 81 k-points, bands at 6 k-points): 33 s on 16 vCPUs (Intel Xeon).", "Our DFT code, r²SCAN single point with independent-particle optics (9 atoms, 150 k-points, 75-point k-mesh for the optics, 75 bands, k·p interpolation between the k-points): 38 s on 4 vCPUs (Intel Xeon).", "Our DFT code, r²SCAN single point with independent-particle optics (9 atoms, 150 k-points, 1 k-point for the optics, 21 empty bands): 17 s on 4 vCPUs (Intel Xeon).", "Together these used 12 vCPU-minutes."]}}